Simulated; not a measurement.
{"formula": "Ni3P", "space_group": "Cmcm", "property": "orbital make-up of the electronic states", "method": {"name": "r²SCAN, with Löwdin's projections of the states", "program": "our DFT code", "known_error": "In our tests on 61 crystals, our DFT code and VASP agreed within 0.05 eV on a centre and 1 point on a share nine times in ten, but another choice of orbitals often changes a share by 10 to 60% of itself, and typically moves a centre by 0.1 eV, or by 0.3 for an early metal's d and 0.7 for a metal's p."}, "notes": ["Our DFT code projects the states on free atoms' orbitals, made orthogonal by Löwdin's method, and our own script averages over energy, so counts and shares are approximate.", "A shell's centre is the mean energy of the middle 80% of its filled states, over all its element's atoms, and its marks are the means around their 10% and 90% points. Its count includes its share of the bonds, so a formally empty shell has one too.", "Energies are from the Fermi level, and states are counted down to −12 eV, or −17 for P 3p. A shell may have gaps between its marks, so its centre is a mean and needn't be a level. Weight in a distant band can pull a mark far out, and the centre too.", "Densities of states are of both spins, and are converged to about 5%, except beside narrow peaks and in dips. Those at the Fermi level are averaged over about 0.1 eV, so beside a steep edge they take in its tail.", "The rest of the states lies in shells that aren't named, such as most elements' outer s, or in no orbital, as between the atoms. Most metals' empty p shells aren't projected on, so their neighbours' counts and shares take in part of that weight."], "caution": "The crystal's structure or ground state is in some doubt; see the notes after the results.", "structure": {"cell": {"a": 3.353, "b": 7.785, "c": 6.58}, "sites": [["Ni", "4c", 0, 0.0567, 0.25], ["Ni", "8f", 0, 0.3563, 0.0588], ["P", "4c", 0, 0.7593, 0.25]], "relaxed_in": "r²SCAN", "starting_structure": "a calculated one from the Alexandria database"}, "values": {"filled_shells": {"Ni 3d": {"electrons_per_atom": 8.9, "centre_eV": -2.22, "lower_mark_eV": -4.3, "upper_mark_eV": -0.8}, "P 3p": {"electrons_per_atom": 3.8, "centre_eV": -6.17, "lower_mark_eV": -8.0, "upper_mark_eV": -2.8}}, "states_at_the_fermi_level_per_eV_per_atom": 0.39, "mean_states_per_eV_per_atom_in_ranges_from_the_fermi_level": {"−1.5 to 0 eV": 1.53, "−0.3 to 0 eV": 0.47, "0 to 0.3 eV": 0.37, "0 to 1.5 eV": 0.4}, "shares_at_the_fermi_level_percent": {"Ni 3d": 76, "P 3p": 13, "the rest": 11}, "states_at_the_fermi_level_per_eV_per_atom_of_its_element": {"Ni 3d": 0.4, "P 3p": 0.2}}, "ground_state": {"method": "r²SCAN", "program": "our DFT code", "energy_above_hull_meV_per_atom": 7, "magnetic_order": "none"}, "notes_on_the_results": {"notes": ["Within 1.5 eV of the Fermi level the density of states, per eV and atom and averaged over about 0.1 eV, is highest (2.64) at −1.45 eV. It stays above half of that from −2.12 to −0.53 eV. Within 1.5 eV of the Fermi level it is lowest (0.25) at the upper end of that range.", "The remaining notes are on the crystal's structure and ground state.", "The crystal lies 7 meV per atom above another structure of this formula, a measured one (COD 9011823) in space group I-4."]}, "run_times": {"this_property": ["Our DFT code, r²SCAN single point with density of states (8 atoms, 864 k-points, 4,410-point k-mesh for the density of states): 15 s on 16 vCPUs (AMD EPYC)."]}}